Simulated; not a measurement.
{"formula": "Ac2U2O7", "space_group": "Fd-3m", "property": "band gap", "method": {"name": "HSE06, without phonons or spin–orbit coupling", "program": "dft", "known_error": "We have no test on such magnets, and in our tests on four magnetic dioxides of actinides HSE06 missed the measured gap by 0.3 eV on average."}, "notes": ["Spin–orbit coupling, which is left out, splits a partly filled f shell, and may change this gap markedly.", "The remaining notes are on the crystal's structure and ground state.", "The ground state's moments on uranium are the spins alone, without the orbital moments that spin–orbit coupling brings. The real moments on uranium, and their order, may be quite different, or they may vanish.", "r²SCAN+U can choose the wrong magnetic order, or give one to a crystal that really has none."], "caution": "The crystal's structure or ground state is in some doubt; see the notes after the results.", "structure": {"origin_choice": 2, "cell": {"a": 11.428}, "sites": [["Ac", "16c", 0, 0, 0], ["U", "16d", 0.5, 0.5, 0.5], ["O", "8a", 0.125, 0.125, 0.125], ["O", "48f", 0.4102, 0.125, 0.125]], "relaxed_in": "r²SCAN+U (U = 1 eV on uranium)", "starting_structure": "a calculated one from the Alexandria database"}, "values": {"band_gap_eV": 1.71, "gap_type": "direct", "valence_top_at": "Γ", "conduction_bottom_at": "Γ", "least_direct_gap_eV": 1.71, "band_gap_with_spin_orbit_eV": null, "sizes_of_the_largest_moments_within_atomic_spheres_μB": {"U": 1.66}}, "ground_state": {"method": "r²SCAN+U", "program": "dft", "energy_above_hull_meV_per_atom": 0, "band_gap_eV": 1.0, "band_gap_with_spin_orbit_eV": 0.71, "magnetic_order": "antiferromagnetic"}, "notes_on_the_results": {"notes": ["HSE06 with spin–orbit coupling isn't set up here for magnets. The change that the coupling makes in r²SCAN+U would leave a gap of 1.41 eV, but what it does to this partly filled shell there needn't hold in HSE06.", "The remaining notes are on the crystal's structure and ground state.", "The lowest calculated mixture of competing phases rests on the fitted energy of U, with which that metal's compounds can be off by 1 eV for each of its atoms. Alloys and other metal-rich compounds of U are left out in r²SCAN+U, and one of them might lower the mixture.", "An order of the f orbitals strains the crystal by up to 0.2% and shifts atoms by up to 0.02 Å, which is averaged out in the structure that is given."]}, "run_times": {"this_property": ["HSE06 single point with band energies, 2 runs (22 atoms, 2×2×2 k-mesh, bands at 1 k-point, spin-polarised): 3.7 to 9.6 min each on 32 vCPUs (Intel Xeon).", "PBEsol+U single point, 2 runs (22 atoms, 2×2×2 k-mesh, spin-polarised): 66 to 68 s each on 4 vCPUs (Intel Xeon).", "PBEsol+U search for the lowest filling of the orbitals (22 atoms, 2×2×2 k-mesh, spin-polarised, light settings): 14 min on 4 vCPUs (Intel Xeon).", "Together these used 8.2 vCPU-hours."]}}